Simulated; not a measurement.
{"film": "amorphous In–Ga–Zn oxide (In:Ga:Zn = 2:1:3)", "defect": "one H in an oxygen vacancy", "method": "Plane-wave PAW DFT in VASP 6.6.1, with the potentials In_d, Ga_d_GW, Zn, O and H, at 450 eV, in a periodic amorphous cell of about 72 metal atoms, made self-consistent at the one k-point (¼, ¼, ¼). Each run begins with a rough one in PBEsol, which in a charged cell gives a BRMIX warning, as it starts from neutral atoms. Every run is a single point at a structure that r²SCAN relaxed in our DFT code, in a cell that a learned potential had quenched. A defect's structure is a minimum from a search about one site. It needn't be the lowest there, nor its charge the stable one. The cell has one defect for about 100 O, and a uniform background cancels any charge. Its O are matched to the perfect film's by the least movement, which also names any vacant site, and a distance from the defect is from the nearest of that site and its H. r²SCAN and LAK are meta-GGAs, and HSE06 is a screened hybrid. A quadrupole coupling, as NMR sees it, is C_Q = eQV_zz/h, where V_zz is the largest principal value in size of the electric field gradient at the nucleus, with the atoms at rest and no spin. η is that tensor's asymmetry, from 0 to 1, and near 1 the sign of C_Q means little. Q is 2.85783 for ²H, −25.58 for ¹⁷O, 772 for ¹¹⁵In, 107 for ⁷¹Ga and 122 for ⁶⁷Zn, in mb (Pyykkö, Mol. Phys. 116, 1328, 2018), the last good to 8%. The cores are frozen, so their polarisation is left out. The atoms described are any H, any hydroxyl's O, the nearest metal to any H on metal and, where electrons are trapped, the nearby metal or pair of metals whose spheres gain most s electrons in r²SCAN. Beside an H, those must also match the metals that hold the electrons in our DFT code. If that leaves no O or no metal, the most changed one is added, which is that within 4 Å whose 1s level the defect moves most, up or down. In, Ga and Zn count as bonded to O within 2.65, 2.35 and 2.5 Å, and to H within 2.45, 2.2 and 2.25, and H to O within 1.3.", "film's_making": "The film is modelled by 7 cubic, periodic and stoichiometric cells of 162 atoms, with no surface and no hydrogen of their own. A learned potential cooled each from a melt, at 10 K/ps from 1,900 to 700 K, at no pressure. 3 more of this film's cells were dropped for beginning to crystallise. r²SCAN relaxed the cells to zero pressure, though a cube keeps a shear stress of about 1 GPa, and aged them: it put a vacancy (neutral, and +2) or a proton at each O, or a hydride beside each metal atom, relaxed, undid that and relaxed again, and kept any form that was over 0.04 eV lower with no O–O or metal–metal bond. A wider search can still find lower ones. A sputtered or ALD film isn't made so, and its structure may differ.", "known_errors": "Against PySCF's r²SCAN with all electrons in 11 small molecules, the gradients at In, Ga and Zn were on average 10 to 12% too small with the usual potentials, and 2 to 4% with semicore ones, which free the next s and p shells. With either they were about 4% too small at O, and 3% too large at H. In four cells of amorphous InGaZnO₄, semicore potentials raised In's by 10%, Ga's by 9% and Zn's by 4%. No value here is corrected for that. In five defects' cells with the usual potentials, a cutoff of 600 eV or four k-points moved an element's in r²SCAN by under 1% on average. No larger cell was tried, and no second code has repeated a film.", "lab_check": "Against seven measured couplings of Zn, Ga and O in crystalline oxides and hydroxides, r²SCAN's median miss was 20%, which misses our bar of 15%, LAK's 20% and HSE06's 18%. r²SCAN's were 20 to 26% too small at three Ga, 43% at the one Zn, and up to 17% too large at three O. With semicore potentials, which we tried afterwards, its median miss was 18%. We found none at In or H, or in a film.", "series": "Quadrupole couplings: single H atoms in oxygen vacancies in amorphous In–Ga–Zn oxide (In:Ga:Zn = 2:1:3)", "cell": {"name": "cell 4, site 117", "atoms_with_no_defect": "In24 Ga12 Zn36 O90", "side_Å": 12.63, "film's_density_g/cm³": 6.06}, "charge": "+1", "hydrogen_is": "H on metal", "metals_about_the_vacant_site_in_the_perfect_film": "In2Zn2", "atoms_within_4_Å_of_the_defect_or_described_below,_by_their_numbers_in_this_cell,_xyz_in_Å": "the vacant site: 0.47 0.05 0.37; H 161: 0.00 0.00 0.00; Zn 65: 1.15 0.33 -1.29; In 17: -1.35 -0.05 1.25; In 20: 1.19 2.18 1.46; O 88: 2.07 1.82 -0.49; O 77: -0.07 -1.26 2.54; Zn 39: 1.18 -2.29 1.41; O 127: -0.52 1.44 2.51; O 134: -0.15 1.09 -2.56; O 100: -0.01 -2.85 0.17; O 128: -2.59 1.20 -0.02; O 129: 2.27 0.72 2.56; O 117: 1.26 -1.26 -2.32; In 4: -1.35 2.48 -1.36; O 73: -0.07 3.29 0.20; Zn 49: 1.00 -2.96 -1.49; Zn 46: -0.37 -0.70 -3.49; In 21: 0.72 0.19 3.95; O 125: -2.80 -1.35 2.15; O 96: 2.77 -2.28 2.33; O 152: -2.35 -1.05 -2.84; Zn 71: 3.93 1.80 -0.03; Zn 70: 1.33 3.57 -1.27", "about_this_form": ["The perfect film here is a lower form of the cell, to which the search for this defect led."], "nuclei": [{"nucleus": "²H of atom 161", "is": "an H on metal", "neighbours_(and_how_many_O_each_metal_has)": "Zn at 1.76 Å (3 O), In at 1.84 Å (4 O); nearest O at 2.79 and 2.80 Å", "C_Q_MHz": {"r²SCAN": 0.074, "LAK": 0.076, "HSE06": 0.077}, "η": {"r²SCAN": 0.01, "LAK": 0.01, "HSE06": 0.01}}, {"nucleus": "¹⁷O of atom 77", "is": "the most changed O within 4 Å", "neighbours_(and_how_many_O_each_metal_has)": "Zn at 1.98 Å (3 O), In at 2.09 Å (5 O), In at 2.18 Å (6 O), In at 2.18 Å (4 O)", "from_the_defect_Å": 2.59, "in_the_perfect_film": "Zn at 2.00 Å (4 O), In at 2.06 Å (5 O), In at 2.15 Å (6 O), In at 2.24 Å (5 O)", "moved_from_there_Å": 0.22, "in_the_perfect_film_in_r²SCAN": {"C_Q_MHz": -2.54, "η": 0.4}, "C_Q_MHz": {"r²SCAN": -1.56, "LAK": -1.45, "HSE06": -1.71}, "η": {"r²SCAN": 0.5, "LAK": 0.48, "HSE06": 0.54}}, {"nucleus": "⁶⁷Zn of atom 65", "is": "the nearest metal to an H on metal", "neighbours": "O at 1.90, 1.92 and 1.97 Å; H at 1.76 Å; nearest metal Zn at 2.87 Å", "from_the_defect_Å": 1.76, "in_the_perfect_film": "O at 1.92, 1.95, 1.96 and 1.98 Å; nearest metal Zn at 2.87 Å", "moved_from_there_Å": 0.14, "in_the_perfect_film_in_r²SCAN": {"C_Q_MHz": -20.2, "η": 0.8}, "C_Q_MHz": {"r²SCAN": -25.8, "LAK": -25.9, "HSE06": -27.3}, "η": {"r²SCAN": 0.79, "LAK": 0.77, "HSE06": 0.74}}], "other_atoms_within_4_Å": {"columns": "the atom (and its neighbours), its distance from the defect in Å, C_Q in MHz in the perfect film in r²SCAN, the same here in r²SCAN, LAK and HSE06, and η here in r²SCAN", "rows": ["In 17 (4 O and 1 H, was 5 O) 1.84 186 172 170 182 0.59", "In 20 (5 O, was 6 O) 2.50 -142 -204 -203 -216 0.88", "O 88 (InZn3) 2.54 2.18 1.38 1.41 -1.32 0.86", "Zn 39 (3 O, was 4 O) 2.65 17.6 51.0 51.5 52.2 0.76", "O 127 (In3Zn) 2.74 1.67 -1.00 -0.95 -1.07 0.94", "O 134 (In2Zn2) 2.78 -2.16 -2.25 -2.16 -2.35 0.72", "O 100 (Zn3) 2.85 4.84 -3.37 -3.18 -3.45 0.89", "O 128 (In3Zn) 2.85 2.08 1.79 1.71 1.83 0.70", "O 129 (In3Zn) 2.91 2.42 -2.73 -2.55 -2.80 0.90", "O 117 (Zn4) 2.93 1.32 1.16 1.13 1.17 0.47", "In 4 (6 O) 3.14 -138 -118 -117 -125 0.97", "O 73 (In2Zn2) 3.29 1.57 -1.77 -1.63 -1.95 0.98", "Zn 49 (4 O) 3.46 -16.4 -15.4 -15.5 -16.0 0.41", "Zn 46 (4 O) 3.58 21.8 20.9 21.4 21.0 0.54", "In 21 (6 O) 3.59 -140 -162 -160 -171 0.66", "O 125 (In2Zn2) 3.78 2.66 2.43 2.40 2.46 0.18", "O 96 (InZn3) 3.81 2.64 2.97 2.77 3.08 0.54", "O 152 (InGaZn2) 3.83 -2.84 -2.89 -2.70 -3.08 0.52", "Zn 71 (4 O) 3.90 -21.7 -19.2 -19.4 -20.0 0.38", "Zn 70 (4 O) 3.98 26.1 25.8 26.2 26.2 0.66"]}, "run_times": ["r²SCAN ground state, with core levels and field gradients, in VASP, 2 runs (162 atoms): 495 to 825 s each on 16 vCPUs (AMD EPYC).", "LAK ground state, with core levels and field gradients, in VASP (162 atoms): 591 s on 16 vCPUs (Intel Xeon).", "HSE06 ground state, with core levels and field gradients, in VASP (162 atoms): 3,030 s on 16 vCPUs (AMD EPYC)."]}